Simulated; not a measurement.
{"property": "core-level binding energies and their shifts (XPS)", "surface": "bare Ru(0001)", "species": "Br2 (bromine), after a reaction on the surface. It is split into 2 × Br (bonded to the surface's Ru). Within the adsorbate 1 Br–Br bond opened.", "structure_from": "r²SCAN+rVV10 in our DFT code relaxed it, after a search with a learned potential. That search was for the whole adsorbate and met this product on the way, so other products may lie lower, and the barrier to it wasn't calculated. In that functional it lies at -5.57 eV from the clean slab and the free adsorbate.", "series": ["Core levels of the products of the adsorption of the halogens on bare Ru(0001), changing the halogen", "Core levels of the products of the adsorption of Br2 on the close-packed faces of bare metals, changing the metal", "Core levels of the products of the adsorption of Br2 on the metals, nitrides and oxides that meet in selective deposition, changing the surface", "Core levels of the products of the adsorption of Br2 on Ru(0001), changing how the surface is ended"], "slab": "The slab was cut from the bulk crystal, with 4 atomic layers. The lowest 2 are held at the bulk's places. Here its cell has 64 Ru and 2 Br in all, on 1.01 nm², which makes 0.99 of the added species per nm².", "definition": "A binding energy is the energy that takes one electron out of that atom's core shell, with the other electrons relaxed and the nuclei held, as in the main line of an X-ray photoelectron spectrum (XPS). It counts from the Fermi level. For a shift from a gas, the clean face's work function is added. A shift is this line less the other, so that a positive one is a higher binding energy. Its initial-state part is the change in the depth of the shell's Kohn–Sham level without a hole, and its final-state part is the rest, which is negative where the hole is better screened. Satellites, multiplets and vibrations are left out.", "method": "Plane-wave PAW DFT in VASP 6.6.1, in r²SCAN, RPBE and PBEsol, all on that one structure, with a cutoff of 450 eV, real-space projectors, Gaussian smearing of 0.15 eV, a shifted 3×3 mesh, and the Coulomb kernel cut off across the vacuum. The PAW files are Ru and Br_GW. Each energy is the difference of two self-consistent total energies, with and without the hole (ΔSCF). The hole is spherical and has no spin, and the rest of the core is frozen. The runs have no spin. The electron goes to the Fermi level. Our own classical correction, for a charge and its mirror image with the calculated dipole, takes out the repulsion of the hole's periodic images. Charges are Bader's, from critic2, and count the hole's own. They're only a rough guide to a shift, since a hole makes its atom's basin swell, and the border between two atoms of one element moves easily. So a species' gain of Bader electrons overstates what the hole draws from the slab, most of all where its atom is bonded to the surface. A bond here is a distance within about 0.4 Å of the sum of two covalent radii.", "scale": "The calculation gives only differences, so each functional is made to match one measured line of each element, which no shift depends on: Br 3d5/2 at 77.36 eV in HBr gas (as given by Beach, 1985); Ru 3d5/2 at 280 eV from the Fermi level in ruthenium (as given by the X-Ray Data Booklet).", "known_errors": "Our lab check was on faces of metals, clean and with atoms or small molecules. r²SCAN missed 19 measured shifts of the substrate's own top atoms by 0.07 eV on average, or 20% of their mean size (RPBE by 0.06 eV and PBEsol by 0.06 eV), and by 0.1 at most, and had the right sign in 15 of the 15 of 0.2 eV or more. It missed 34 binding energies by 0.20 eV on average, or 0.05% (RPBE by 0.26 eV and PBEsol by 0.27 eV), and by 0.7 at most. In a change of those from one species or surface to another it missed by 0.29 eV, or 23% of the changes' mean size. That met our own marks. On the molecules by which we chose the PAW files, r²SCAN's shifts differed on average from those of all-electron PySCF, whose whole core relaxes, by 0.08 eV for Br (3%; 4 molecules; 0.01 eV in the final-state part alone) and 0.34 eV for Ru (5%; 3 molecules; 0.07 eV in the final-state part alone). In tests on Al, Cu or Ru, a line moved by 0.02 eV on average and 0.07 at most with the holes twice as far apart, at the same coverage (6 holes, in PBEsol); by 0.01 eV on average and 0.02 at most with a finer k-mesh (6 holes, in PBEsol); by 0.04 eV on average and 0.14 at most with a cutoff of 600 eV and exact projectors (6 holes, in r²SCAN). At the top of a tall species the holes' distance moved one by 0.11 eV. No thicker slab of a metal was tested. No shift of a surface species from a free molecule was checked against measurements, and such a one also has the error of the face's vacuum level. The lines are for this coverage, and include the field of the species in the other cells. In three PBEsol tests outside metals, a quarter of the coverage moved a line by 0.14 to 0.37 eV, or 14 to 27% of the species' change to the vacuum level. A line also depends on its structure: bonds 0.02 Å shorter moved one molecule's Hf 4f by 0.22 eV.", "substrate": {"about": "Its own lines are of a hole in a supercell of 96 atoms of the bulk crystal, at the slab's calculated lattice. The scales' crystals have lattices of their own, so even a pure metal's line can differ a little from the one that sets its scale.", "binding_energy_eV": {"Ru 3d5/2": {"r²SCAN": 279.99, "RPBE": 280.0, "PBEsol": 279.99}}, "clean_face's_work_function_eV": {"r²SCAN": 5.05, "RPBE": 4.87, "PBEsol": 5.17}, "work_function_with_the_species_in_r²SCAN_eV": 4.79}, "lines": [{"line": "Br 3d5/2", "atom": "Br1", "which_is": "Br, bonded to 3 Ru of the surface", "atoms_like_it_with_itself": 2, "bond_lengths_ang": {"surface Ru": [2.59, 2.6, 2.6]}, "height_over_the_clean_face's_outermost_heavy_atom_ang": 2.1, "binding_energy_eV": {"r²SCAN": 69.28, "RPBE": 69.39, "PBEsol": 69.39}, "shifts": [{"from": "free Br2's Br bonded to Br", "eV": {"r²SCAN": -3.14, "RPBE": -3.14, "PBEsol": -2.91}, "initial-state_part_in_r²SCAN_eV": 0.22, "final-state_part_in_r²SCAN_eV": -3.36}], "in_r²SCAN": {"bader_charge_without_and_with_the_hole_e": [-0.36, 0.04], "species'_gain_of_bader_electrons_with_the_hole": 0.63, "correction_for_the_hole's_images_already_included_eV": -0.01}}, {"line": "Ru 3d5/2", "atom": "Ru2", "which_is": "surface Ru bonded to 9 Ru, and to Br of the species", "atoms_like_it_with_itself": 6, "bond_lengths_ang": {"Ru": "2.58 to 2.73", "species Br": [2.6]}, "height_over_the_clean_face's_outermost_heavy_atom_ang": 0.0, "binding_energy_eV": {"r²SCAN": 279.68, "RPBE": 279.69, "PBEsol": 279.71}, "shifts": [{"from": "the substrate's own line", "eV": {"r²SCAN": -0.32, "RPBE": -0.3, "PBEsol": -0.28}, "initial-state_part_in_r²SCAN_eV": -0.26, "final-state_part_in_r²SCAN_eV": -0.06}], "in_r²SCAN": {"bader_charge_without_and_with_the_hole_e": [0.04, -0.24], "range_of_the_like_atoms'_initial-state_shifts_from_this_one_eV": [-0.06, 0.04], "correction_for_the_hole's_images_already_included_eV": 0.0}}], "agreement_of_the_functionals": {"shifts_whose_sign_they_agree_on": 2, "shifts_whose_sign_they_disagree_on": 0, "their_mean_span": "0.14 eV, or 8% of the shifts' mean size"}, "clean_face's_top_atoms'_binding_energies_in_r²SCAN_eV": ["Ru bonded to 9 Ru, 0.0 Å deep: 279.65", "Ru bonded to 12 Ru, 2.0 Å deep: 280.16"], "structure": {"about": "In Å, with z along the outward normal. The atoms with lines are numbered, and the rest of the species and the slab's nearest atoms follow.", "cell_ang": [[10.788, 0.0, 0.0], [-5.394, 9.343, 0.0], [0.0, 0.0, 19.0]], "atoms": ["Br1 0.00 0.00 0.00", "Ru2 -1.35 -3.91 -2.06", "Br -2.71 -3.12 0.01", "Ru -1.35 -5.46 -4.12", "Ru 0.00 -3.13 -4.12", "Ru -2.72 -1.57 -2.07", "Ru 1.35 0.78 -2.07", "Ru -4.06 -3.91 -2.06", "Ru -2.70 -3.12 -4.15", "Ru 0.02 -1.55 -2.09", "Ru -1.35 0.79 -2.07", "Ru 0.00 -6.24 -2.08", "Ru -2.69 -6.26 -2.09", "Ru 1.37 -3.91 -2.08"]}, "run_times": ["the ground state of a slab in VASP, in PBEsol and then RPBE and then r²SCAN (66 atoms): 1,173 s on 16 vCPUs (AMD EPYC).", "a core hole of a slab in VASP, in PBEsol and then RPBE and then r²SCAN, 2 runs (66 atoms): 915 to 1,248 s each on 16 vCPUs (AMD EPYC)."]}